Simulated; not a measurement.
{"formula": "Ca2Hf3O8", "space_group": "C2/m", "property": "lattice thermal conductivity", "of": {"temperature_K": 300}, "method": {"name": "the phonons' Boltzmann equation with three-phonon, four-phonon and isotope scattering, and wave-like tunnelling between branches, on forces from r²SCAN", "program": "The DFT code, phono3py 4.13 and FourPhonon 1.3, with our own scripts for the force constants", "known_error": "In our test of r²SCAN near 300 K on 44 crystals that are bonded in three dimensions, it lay typically 13% above single crystals' measured values and 50% above polycrystals', and one in ten was off by a factor of 2."}, "notes": ["The crystal is taken as perfectly ordered, and any mixing of its elements on one kind of site, as in a solid solution, would usually lower the conductivity, and greatly if their masses differ widely.", "The conductivity is a mean over directions, for the perfect lattice as it is at 0 K, whether or not that survives to this temperature.", "The force constants were fitted to the forces in 108 randomly displaced supercells, with Born charges found by perturbation theory with r²SCAN.", "The strongest bonds set the cubic forces' share, which says little of a loosely held atom.", "The carriers' medians are weighted by the heat that each mode carries, and that of the free path needn't be the product of the other two. These medians follow whichever modes still carry the heat, so more scattering can raise them.", "Branches are counted from the lowest at each wavevector.", "The phonons' mesh has 630 wavevectors, and a listed mode's share of the heat is that of all its equivalent wavevectors together. The modes nearest Γ also stand for the longer waves that the mesh misses, so their shares, and those of the lowest frequencies, depend on the mesh.", "Tunnelling between branches is in the conductivity, and is left out of the shares of the heat and of the medians.", "The grains' walls are taken to scatter every phonon. The values by axis within one grain have the bulk crystal's tunnelling.", "An element's sites are numbered in the order in which the structure lists them.", "Wavevectors q are in the reciprocal axes of the conventional cell.", "The values leave out spin–orbit coupling.", "The remaining notes are on the crystal's structure and ground state.", "The gap in r²SCAN is typically 20 to 30% too narrow, by our tests."], "caution": "The crystal's structure or ground state is in some doubt; see the notes after the results.", "structure": {"cell": {"a": 11.298, "b": 6.449, "c": 5.379, "beta": 110.98}, "sites": [["Ca", "4i", 0.2796, 0, 0.8479], ["Hf", "2a", 0, 0, 0], ["Hf", "4h", 0, 0.2639, 0.5], ["O", "4i", 0.1012, 0, 0.4127], ["O", "4i", 0.396, 0, 0.5654], ["O", "8j", 0.1099, 0.2192, 0.8969]], "relaxed_in": "r²SCAN", "starting_structure": "a calculated one, made by putting other elements into a structure from the Materials Project or the Crystallography Open Database and relaxing it with the learned potential PET-OMat"}, "values": {"conductivity_W_per_m_K": 7.1, "conductivity_by_axis_W_per_m_K": {"a": 5.6, "b": 7.2, "c": 9.0}, "principal_conductivities_W_per_m_K": [5.2, 7.2, 9.0], "isotopically_pure_conductivity_W_per_m_K": 7.2, "conductivity_in_100_nm_grains_W_per_m_K": 4.2, "conductivity_by_axis_within_one_100_nm_grain_W_per_m_K": {"a": 3.1, "b": 4.4, "c": 5.4}, "frequency_below_which_heat_is_carried_in_100_nm_grains_cm-1": {"50%": 68, "90%": 225}, "percent_of_heat_by_the_lowest_three_branches_in_100_nm_grains": 64, "lattice_thermal_diffusivity_mm2_per_s": 3.1, "isochoric_heat_capacity_MJ_per_m3_K": 2.3, "heat_carriers": {"median_free_path_nm": 60, "median_speed_km_per_s": 2.8, "median_lifetime_ps": 21, "percent_of_heat_capacity_that_carries_half_the_heat": 0.62}, "frequency_below_which_heat_is_carried_cm-1": {"50%": 53, "90%": 158}, "percent_of_heat_by_frequency_cm-1": {"0 to 25": 11, "25 to 50": 36, "50 to 75": 25, "75 to 100": 9, "100 to 125": 6, "125 to 150": 3, "150 to 175": 2, "175 to 200": 2, "200 to 225": 1, "225 to 250": 1, "over 250": 5}, "percent_of_heat_by_branch": {"1": 20, "2": 32, "3": 26, "4": 2, "5": 3, "6": 6, "7 to 39": 11}, "modes_that_carry_the_most_heat": [{"branch": 3, "at": "q = (0, 0, 1/9)", "equivalent_wavevectors": 2, "frequency_cm-1": 42, "speed_km_per_s": 5.8, "lifetime_ps": 61, "percent_of_heat": 3.9}, {"branch": 3, "at": "q = (0, 1/7, 0)", "equivalent_wavevectors": 2, "frequency_cm-1": 46, "speed_km_per_s": 6.1, "lifetime_ps": 46, "percent_of_heat": 3.6}, {"branch": 3, "at": "q = (1/5, 0, 0)", "equivalent_wavevectors": 2, "frequency_cm-1": 32, "speed_km_per_s": 5.0, "lifetime_ps": 82, "percent_of_heat": 3.3}, {"branch": 1, "at": "q = (1/5, 0, −1/9)", "equivalent_wavevectors": 2, "frequency_cm-1": 20, "speed_km_per_s": 2.8, "lifetime_ps": 190, "percent_of_heat": 2.8}, {"branch": 2, "at": "q = (1/5, 1/7, 0)", "equivalent_wavevectors": 4, "frequency_cm-1": 31, "speed_km_per_s": 3.3, "lifetime_ps": 72, "percent_of_heat": 2.6}, {"branch": 3, "at": "q = (1/5, 1/7, −1/9)", "equivalent_wavevectors": 4, "frequency_cm-1": 60, "speed_km_per_s": 5.3, "lifetime_ps": 27, "percent_of_heat": 2.5}, {"branch": 3, "at": "q = (0, 1/7, 1/9)", "equivalent_wavevectors": 4, "frequency_cm-1": 61, "speed_km_per_s": 5.4, "lifetime_ps": 21, "percent_of_heat": 2.1}, {"branch": 2, "at": "q = (0, 1/7, 1/9)", "equivalent_wavevectors": 4, "frequency_cm-1": 33, "speed_km_per_s": 3.1, "lifetime_ps": 65, "percent_of_heat": 2.1}], "heat_capacity_weighted_anharmonic_linewidth_percent_of_frequency": 1.8, "cubic_forces_at_classical_thermal_displacements_percent_of_harmonic": 15, "four_phonon_percent_of_heat_carrying_phonons_scattering": 4, "tunnelling_percent_of_conductivity": 4}, "ground_state": {"method": "r²SCAN", "program": "dft", "energy_above_hull_meV_per_atom": 62, "magnetic_order": "none"}, "notes_on_the_results": {"notes": ["The direction of the lowest principal value lies 1° from the normal to b and c.", "The conductivity would be 4% higher without four-phonon scattering, and unchanged in the relaxation-time approximation.", "Our own correction for the longest sound waves, which phono3py's mesh samples poorly, gives 15% of the conductivity.", "Tunnelling isn't calculated again for the mean values without four-phonon scattering, with one isotope of each element and in grains, but is held at 0.29 W/(m K).", "By the fitted force constants, the lowest optical mode at Γ is 89 cm⁻¹, moving the atoms mostly along a, with 91% of its kinetic energy on Hf (91% on Hf2); and the lowest mode of the waves that double the cell, at the zone-boundary point q = (1, 0, 0), is 48 cm⁻¹, moving the atoms mostly along b, with 84% of its kinetic energy on Hf (60% on Hf2 and 23% on Hf1) and 15% on O.", "A separate calculation of its harmonic spectrum, by frozen waves, found no imaginary mode at its own wavevectors.", "The remaining notes are on the crystal's structure and ground state.", "Learned potentials relaxed some other structures of this formula and put them higher, and DFT didn't calculate them, so one may still be lower."]}, "run_times": {"this_property": ["Drawing of randomly displaced supercells: 2 s on 4 vCPUs (AMD EPYC).", "r²SCAN single point, 70 runs: from 15 s (39 atoms, 4 k-points) to 43 s (65 atoms, 4 k-points) on 4 vCPUs (AMD EPYC), summing to 34 min.", "r²SCAN single point, 42 runs: from 11 s (52 atoms, 2×2×2 k-mesh) to 26 s (65 atoms, 12 k-points) on 16 vCPUs (AMD EPYC), summing to 11 min.", "r²SCAN DFPT permittivity and Born charges with their ground state (13 atoms, 60 k-points, further k-points of its own for the field's response): 17 s on 16 vCPUs (AMD EPYC).", "phono3py and FourPhonon, phonon Boltzmann transport with three-phonon scattering and randomly sampled four-phonon processes, after a fit of force constants to given forces (13 atoms, 630 three-phonon q-points): 7.1 min on 16 vCPUs (AMD EPYC).", "Together these used 7.1 vCPU-hours."]}}